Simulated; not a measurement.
{"formula": "SrTaO2N", "space_group": "Cc", "property": "spontaneous polarisation and its reversal", "method": {"name": "r²SCAN, by the Berry phase along a path from a relaxed non-polar structure, at 0 K", "program": "The DFT code, with our own scripts for that structure, the path, the branch and the barrier", "known_error": "In our tests on 22 ferroelectric phases, the polarisation at 0 K was typically 28% from the one measured at finite temperature and usually too high, by half or more in all five with barriers under 5 meV per atom. At worst it was 6.6 times the measured one in SrBi₂Ta₂O₉ and 3.5 times in Sn₂P₂S₆, or 1.9 and 2.3 times other published values, which we took up only after seeing those misses. No measurement tests the barrier or the field."}, "notes": ["The polarisation is the change from the reference, a non-polar structure halfway to the reversed crystal, on the one branch that the Berry phase follows over 6 points of a path from there to the crystal, which are interpolated and not relaxed. It is the charge that this route carries, and one that moves other atoms, or turns whole molecules, can give another size or the opposite sign.", "The components add as vectors along the cell's oblique axes, and so aren't projections.", "The reference was relaxed with its symmetry held, and is given with its own axes, origin and order of sites.", "The shifts of the crystal's sites run from the reference to the crystal, and are measured from the mean of the O atoms.", "The reference is the top of the path. Another route could be easier.", "The ideal field comes from the path's steepest slope of the energy against the polarisation, with the whole crystal turning over at once. Real crystals switch at far lower fields, by moving the walls between domains, if they don't break down first.", "Of four far references that were found, DFT was given only the two that a learned potential, PET-OMat, chose after relaxing each itself. No value here is the potential's.", "References were sought only in the crystal's primitive cell. An antipolar order that needs a larger cell wasn't tried, and could lie far lower, even below the crystal.", "The values leave out spin–orbit coupling.", "The remaining notes are on the crystal's structure and ground state.", "The gap in r²SCAN is typically 20 to 30% too narrow, by our tests."], "caution": "Some of these results are doubtful; see the notes after them.", "structure": {"cell": {"a": 8.088, "b": 8.171, "c": 7.943, "beta": 90.11}, "sites": [["Sr", "4a", 0, 0.0032, 0], ["Sr", "4a", 0.0132, 0.4965, 0.4959], ["Ta", "4a", 0.247, 0.2464, 0.7477], ["Ta", "4a", 0.2635, 0.2361, 0.2453], ["O", "4a", 0.0186, 0.2619, 0.2043], ["O", "4a", 0.2301, 0.2594, 0.4925], ["O", "4a", 0.2748, 0.4955, 0.7422], ["O", "4a", 0.3022, 0.2564, 0.9928], ["N", "4a", 0.0144, 0.2518, 0.7762], ["N", "4a", 0.2607, 0.0016, 0.2427]], "relaxed_in": "r²SCAN", "starting_structure": "a calculated one from the Open Quantum Materials Database"}, "values": {"spontaneous_polarisation_μC_per_cm2": 25.4, "switching_barrier_upper_bound_meV_per_atom": 7.8, "polar_well_depth_upper_bound_meV_per_atom": 7.8, "ideal_switching_field_upper_bound_MV_per_cm": 5.8, "its_components_along_the_axes_μC_per_cm2": {"a": -24.6, "c": 6.4}, "quanta_between_branches_μC_per_cm2": {"a": 49.4, "c": 48.5}, "shifts_along_the_polarisation_Å": {"Sr1": 0.1, "Sr2": 0.16, "Ta1": 0.13, "Ta2": 0.14, "O1": -0.06, "O2": 0.32, "O3": -0.03, "O4": -0.24, "N1": 0.12, "N2": 0.08}, "reference_band_gap_eV": 0.97, "reference_energy_above_the_crystal_meV_per_atom": 7.8, "reference_structure": {"space_group": "Cccm", "cell": {"a": 8.128, "b": 8.142, "c": 7.971}, "sites": [["Sr", "8g", 0.239, 0, 0.25], ["Ta", "8l", 0.0088, 0.7408, 0], ["O", "4c", 0, 0, 0], ["O", "4e", 0.25, 0.25, 0], ["O", "8h", 0, 0.2374, 0.25], ["N", "4d", 0, 0.5, 0], ["N", "4f", 0.25, 0.75, 0]]}}, "ground_state": {"method": "r²SCAN", "program": "dft", "energy_above_hull_meV_per_atom": 0, "magnetic_order": "none"}, "notes_on_the_results": {"notes": ["Those differ slightly, which adds to the error of any difference between the runs, and can by itself fail a check.", "The path has a gap at every point that was calculated.", "The search went on to far references, which take a large shear, or a shift of over 1.2 Å for some atom or 0.56 Å as a root mean square. Their paths' values are printed only for comparison, since a real crystal may well not switch by so long a route.", "A far one, in space group I4/mcm, lies 48.4 meV per atom above the crystal. Its unrelaxed path's barrier is 1477 meV per atom, and it carries 99.0 μC/cm².", "A far one, in space group Cmme, lies 51.8 meV per atom above the crystal. Its unrelaxed path's barrier is 1496 meV per atom, and it carries 25.4 μC/cm².", "The remaining notes are on the crystal's structure and ground state.", "The crystal's relaxation began in space group P1 with 20 atoms in the primitive cell, and ended within 0.03 Å of the higher symmetry of space group Cc."]}, "run_times": {"this_property": ["r²SCAN relaxation, 7 runs (20 atoms): from 6 s (32 k-points, 7 steps) to 47 s (36 k-points, 15 steps) on 16 vCPUs, summing to 1.7 min.", "r²SCAN single point, 2 runs: 18 s (10 atoms, 7×7×7 k-mesh) and 55 s (20 atoms, 150 k-points) on 4 vCPUs (Intel Xeon).", "r²SCAN single point with band energies, 2 runs (20 atoms): 25 s (36 k-points, bands at 130 k-points) and 28 s (96 k-points, bands at 109 k-points) on 16 vCPUs (Intel Xeon).", "r²SCAN single point with band energies, 4 runs: from 11 s (10 atoms, 75 k-points, bands at 23 k-points) to 35 s (20 atoms, 96 k-points, bands at 4 k-points) on 4 vCPUs (Intel Xeon), summing to 91 s.", "r²SCAN single point with Berry-phase polarisation, 2 runs (20 atoms, 180 k-points): 66 to 67 s each on 4 vCPUs (Intel Xeon).", "r²SCAN single point with Berry-phase polarisation, 22 runs (20 atoms, 180 k-points): 9 to 51 s each on 16 vCPUs, summing to 7.4 min.", "The learned potential PET-OMat, screening of polarisation-switching paths (20 atoms, 4 paths): 29 s on 4 vCPUs (Intel Xeon).", "r²SCAN single point with Berry-phase polarisation, 2 runs (20 atoms, 180 k-points): 88 s to 2.4 min each on 16 vCPUs (Intel Xeon).", "Together these used 4.1 vCPU-hours."]}}